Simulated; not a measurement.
{"molecule": "HfCp(NMe2)2", "what": "How (cyclopentadienyl)bis(dimethylamido)hafnium ionises, takes up an electron and breaks into ions, in the gas", "formula": "C9H17HfN2", "ligands": {"Cp": "cyclopentadienyl", "NMe2": "dimethylamido"}, "about": "Each species is calculated as one molecule in vacuum, in its lowest form found. Molecules are chosen to fill series, and some have never been made.", "series": ["The ions of MCp(NMe2)2, in the gas", "The ions of Hf(NMe2)2X, in the gas", "The ions of HfCpX2, in the gas", "The ions of HfCp(NMe2)ₙ, in the gas", "Ions by the loss of Cp from MCp(NMe2)2, in the gas", "Ions by the loss of X from Hf(NMe2)2X, in the gas", "Ions by the loss of Cp from HfCpX2, in the gas", "Ions by the loss of Cp from HfCp(NMe2)ₙ, in the gas", "Ions by the loss of NMe2 from MCp(NMe2)2, in the gas", "Ions by the loss of NMe2 from Hf(NMe2)2X, in the gas", "Ions by the loss of X from HfCpX2, in the gas", "Ions by the loss of NMe2 from HfCp(NMe2)ₙ, in the gas"], "method": {"program": "PySCF 2.15.1, with density fitting. Our own code converges most of its orbitals, by direct minimisation, moves the atoms, and does some of its sums in a faster order.", "structures": "Relaxed in ωB97X-D3(BJ) and def2-TZVP (def2-SVP on C and H past 12 atoms), with core potentials beyond Kr, and with diffuse s and p functions for an anion. Differences of its forces gave the harmonic vibrations. Hirshfeld's charges and spins rest on spherical, spin-restricted Hartree–Fock atoms in their ground configurations, with fractional fillings.", "search": "A neutral's shapes, conformers and spins were searched with the learned potential OrbMol-v2, and then with DFT. Each ion was relaxed in its likely spins, first in def2-SVP, from the neutral's structure, from forms that the potential proposed and, with up to 8 atoms, from stretched and bent ones. NMe2⁺ also started with a hydrogen moved on to the radical's N, O or S. An ion is given in the lowest form that any start reached, even if its bonds changed. Other isomers weren't searched for, and may lie lower.", "energies": "Differences of single points on those structures, with all electrons and scalar relativity (X2C), in x2c-TZVPPall with diffuse s, p and d functions (on H, x2c-TZVPall with a diffuse s). Each electronic state is the lowest found in ωB97X-D3(BJ), and the other methods start from it. Open shells are unrestricted, and so is a singlet where that was found to lower it. The main method is ωB97M-V, whose VV10 term is added after convergence, and B2GP-PLYP is a double hybrid. Each species has the spin that is lowest in ωB97M-V, unless all three other functionals put another lower. PBE0, and r²SCAN more so, tend to spread a hole or an extra electron too widely, which makes such ions too stable. An anion counts only if it holds its electron, in ωB97M-V and at its own structure, since the energy of one that doesn't depends on the basis.", "shared_terms": "Every method's value includes the same spin–orbit shift, from two-component X2C with Boettger's screening, in a split-valence basis, with 30% exact and 70% non-collinear Slater exchange, whose spin part is scaled where a transition metal's spin would otherwise change. In tests that scaling itself lowered a state by up to 0.14 eV (2% of an ionisation energy), and which states had it isn't recorded. The shift can also miss much of a degenerate level's lowering, which matters most in small radicals of heavy metals. Adiabatic values and thresholds are for 0 K, with the same unscaled zero-point energies. Vertical ones have none. An affinity is positive where the anion lies below the neutral.", "neutrals_whose_search_was_refined_in_PBE0-D3(BJ)_in_dft": ["HfCp(NMe2)2", "Hf(NMe2)2", "Cp", "NMe2"]}, "checks_against_measurements": ["On 24 measured vertical ionisation energies of transition metals' compounds (d⁰ and d¹⁰ halides and oxides, metallocenes and two carbonyls), ωB97M-V is off by a mean of 0.22 eV (2.3%), which passes the limit of 5% that was set beforehand, as do its trends. It had no case like this one, so this counts as unchecked.", "On 23 measured adiabatic ionisation energies of transition metals' compounds (small oxides, carbonyls, Cp compounds and three monofluorides), ωB97M-V is off by a mean of 0.22 eV (2.9%), which passes the limit of 5% that was set beforehand, as do its trends. It had no case like this one, so this counts as unchecked.", "On 36 measured adiabatic electron affinities of transition metals' compounds (mostly oxides and carbonyls, with only two halides), ωB97M-V is off by a mean of 0.20 eV (9.8%), which passes the limit of 12% that was set beforehand, as do its trends. It had no case like this one, so this counts as unchecked.", "On 14 measured vertical detachment energies (two thirds of them of metal halides' closed-shell anions), ωB97M-V is off by a mean of 0.13 eV (2.7%), but that is too few to judge. It gave no value for 1 more. Its mean signed error is -2.0%, and its largest is 0.22 eV. Its differences between related molecules are 17% off, and 5 of the 5 that are clearly not zero have the right sign. The other methods' mean errors are PBE0-D3(BJ) 11.1% on 14, r²SCAN-D4 15.0% on 14, B2GP-PLYP-D3(BJ) 5.4% on 14, CCSD(T) 1.2% on 14.", "On 16 measured thresholds of dissociative ionisation (of halomethanes, three hydrides and three carbonyls), ωB97M-V is off by a mean of 0.25 eV (2.1%), which passes the limit of 3% that was set beforehand, as do its trends. It had no case like this one, so this counts as unchecked.", "Vertical affinities and the other thresholds have no check of their own."], "check_of_the_search": "120 of these molecules, of up to 25 atoms, were drawn at random and calculated again from other starts, with twice the search. Of 63 main-group ones, 59 kept their ionisation energies and adiabatic affinity within 0.05 eV (about 0.5% of an ionisation energy), and in 1 a value changed by over 0.2 eV or only one search found the ion. Of 57 with a transition metal, 54 kept their ionisation energies and adiabatic affinity within 0.05 eV (about 0.5% of an ionisation energy), and in none a value changed by over 0.2 eV or only one search found the ion.", "check_in_a_second_code": "Psi4 1.11 repeated ωB97M-V's single points for 56 small molecules drawn at random, from its own first guess and with no search for the electronic state. Of 99 adiabatic ionisation energies and affinities, 88 agree within 0.02 eV (about 0.2% of an ionisation energy, or 1% of an affinity), and 9 differ by over 0.1 eV. In 8 of those Psi4's total energies are the higher, as they would be if it stopped in a higher state. The median difference is 0.3 meV. ", "doubts": ["Some of these results are doubtful; see the notes after them."], "ionisation": {"vertical_ionisation_energy": {"eV": {"ωB97M-V": 5.42, "PBE0-D3(BJ)": 5.45, "r²SCAN-D4": 5.53, "B2GP-PLYP-D3(BJ)": 5.36}, "agreement": "They agree on its sign, and span 0.17 eV (3% of ωB97M-V's).", "of_which_eV": {"spin–orbit": 0.0}}, "adiabatic_ionisation_energy": {"eV": {"ωB97M-V": 5.22, "PBE0-D3(BJ)": 5.22, "r²SCAN-D4": 5.27, "B2GP-PLYP-D3(BJ)": 5.16}, "agreement": "They agree on its sign, and span 0.11 eV (2% of ωB97M-V's).", "of_which_eV": {"zero-point": 0.07, "spin–orbit": -0.02}}, "the_ion's_relaxation_from_the_neutral's_structure_in_ωB97M-V_eV": -0.25, "the_orbital_that_is_emptied_in_ωB97M-V": {"percent_on": {"Hf 5d": 64, "Hf 6s": 24, "C 2p": 6, "beyond the free atoms' filled and partly filled shells": 4}, "rms_radius_Å": 1.8, "without_that_electron_it_is_a": "singlet"}}, "attachment": {"adiabatic_electron_affinity": {"eV": {"ωB97M-V": -0.02, "PBE0-D3(BJ)": 0.01, "r²SCAN-D4": 0.03, "B2GP-PLYP-D3(BJ)": 0.12}, "agreement": "They leave its sign open, as one is within 0.05 eV of zero, and span 0.14 eV.", "of_which_eV": {"zero-point": 0.1, "spin–orbit": 0.01}}, "anion's_vertical_detachment_energy": {"eV": {"ωB97M-V": 0.03, "PBE0-D3(BJ)": 0.04, "r²SCAN-D4": 0.06, "B2GP-PLYP-D3(BJ)": 0.17}, "agreement": "They leave its sign open, as one is within 0.05 eV of zero, and span 0.14 eV.", "of_which_eV": {"spin–orbit": 0.01}}, "the_extra_electron's_orbital_in_the_relaxed_anion_in_ωB97M-V": {"percent_on": {"Hf 5d": 55, "Hf 6s": 24, "C 2p": 13, "beyond the free atoms' filled and partly filled shells": 6}, "rms_radius_Å": 2.4, "without_that_electron_it_is_a": "doublet"}, "notes": ["At the neutral's structure, HfCp(NMe2)2⁻ isn't bound in these calculations, so no vertical affinity is given.", "In ωB97M-V the anion lies above the neutral and a free electron, so it's at best metastable."]}, "breaking": {"a_threshold_is": "The least energy that an electron has to bring, for two parts at rest in their lowest forms. An ion can appear later than that, since no barrier or rate of breaking is calculated, and attachment happens only at the molecule's resonances, which aren't calculated either. A negative threshold means that the step gives out energy. To break a bond into neutrals or an ion pair, an electron usually has to excite the molecule first, which can take several eV more than the energy given. Only the breaks that are listed were calculated, and another, such as one within a ligand or the loss of H2 or HX, may need less.", "breaks": [{"parts": [{"species": "Hf(NMe2)2", "name": "bis(dimethylamido)hafnium", "spins": {"Hf(NMe2)2": "singlet", "Hf(NMe2)2⁺": "doublet", "Hf(NMe2)2⁻": "doublet"}, "in_ωB97M-V_eV": {"adiabatic ionisation energy": 5.87, "adiabatic electron affinity": -0.09}}, {"species": "Cp", "name": "cyclopentadienyl radical", "spins": {"Cp": "doublet", "Cp⁺": "triplet", "Cp⁻": "singlet"}, "in_ωB97M-V_eV": {"adiabatic ionisation energy": 8.32, "adiabatic electron affinity": 1.78}}], "thresholds": [{"bond dissociation energy at 0 K": "HfCp(NMe2)2 → Hf(NMe2)2 + Cp", "eV": {"ωB97M-V": 4.17, "PBE0-D3(BJ)": 4.24, "r²SCAN-D4": 4.39, "B2GP-PLYP-D3(BJ)": 4.32}, "agreement": "They agree on its sign, and span 0.22 eV (5% of ωB97M-V's).", "of_which_eV": {"zero-point": -0.17, "spin–orbit": 0.03}}, {"dissociative ionisation": "e⁻ + HfCp(NMe2)2 → Hf(NMe2)2⁺ + Cp + 2 e⁻", "eV": {"ωB97M-V": 10.04, "PBE0-D3(BJ)": 9.85, "r²SCAN-D4": 9.83, "B2GP-PLYP-D3(BJ)": 10.03}, "agreement": "They agree on its sign, and span 0.21 eV (2% of ωB97M-V's).", "of_which_eV": {"zero-point": -0.15, "spin–orbit": 0.02}, "dissociation_energy_of_HfCp(NMe2)2⁺_into_these_in_ωB97M-V_eV": 4.82}, {"dissociative ionisation": "e⁻ + HfCp(NMe2)2 → Hf(NMe2)2 + Cp⁺ + 2 e⁻", "eV": {"ωB97M-V": 12.48, "PBE0-D3(BJ)": 12.49, "r²SCAN-D4": 12.59, "B2GP-PLYP-D3(BJ)": 12.5}, "agreement": "They agree on its sign, and span 0.11 eV (1% of ωB97M-V's).", "of_which_eV": {"zero-point": -0.09, "spin–orbit": 0.03}, "dissociation_energy_of_HfCp(NMe2)2⁺_into_these_in_ωB97M-V_eV": 7.27}, {"dissociative attachment": "e⁻ + HfCp(NMe2)2 → Hf(NMe2)2⁻ + Cp", "eV": {"ωB97M-V": 4.26, "PBE0-D3(BJ)": 4.16, "r²SCAN-D4": 4.14, "B2GP-PLYP-D3(BJ)": 4.37}, "agreement": "They agree on its sign, and span 0.23 eV (5% of ωB97M-V's).", "of_which_eV": {"zero-point": -0.23, "spin–orbit": -0.02}, "dissociation_energy_of_HfCp(NMe2)2⁻_into_these_in_ωB97M-V_eV": 4.24}, {"dissociative attachment": "e⁻ + HfCp(NMe2)2 → Hf(NMe2)2 + Cp⁻", "eV": {"ωB97M-V": 2.38, "PBE0-D3(BJ)": 2.51, "r²SCAN-D4": 2.7, "B2GP-PLYP-D3(BJ)": 2.48}, "agreement": "They agree on its sign, and span 0.32 eV (13% of ωB97M-V's).", "of_which_eV": {"zero-point": -0.17, "spin–orbit": 0.03}, "dissociation_energy_of_HfCp(NMe2)2⁻_into_these_in_ωB97M-V_eV": 2.37}, {"ion pair": "e⁻ + HfCp(NMe2)2 → Hf(NMe2)2⁺ + Cp⁻ + e⁻", "eV": {"ωB97M-V": 8.26, "PBE0-D3(BJ)": 8.12, "r²SCAN-D4": 8.14, "B2GP-PLYP-D3(BJ)": 8.19}, "agreement": "They agree on its sign, and span 0.14 eV (2% of ωB97M-V's).", "of_which_eV": {"zero-point": -0.15, "spin–orbit": 0.02}}]}, {"parts": [{"species": "HfCp(NMe2)", "name": "(cyclopentadienyl)(dimethylamido)hafnium", "spins": {"HfCp(NMe2)": "singlet", "HfCp(NMe2)⁺": "doublet", "HfCp(NMe2)⁻": "doublet"}, "in_ωB97M-V_eV": {"adiabatic ionisation energy, to HfCp(NMe2)⁺ (rearranged)": 5.54, "adiabatic electron affinity": 0.27}, "notes": ["HfCp(NMe2)⁺ has 1 new Hf–C contact at a bonding distance (2.59 Å) and 1 new Hf–H contact at a bonding distance (2.31 Å)."]}, {"species": "NMe2", "name": "dimethylaminyl radical", "spins": {"NMe2": "doublet", "NMe2⁺": "singlet", "NMe2⁻": "singlet"}, "in_ωB97M-V_eV": {"adiabatic ionisation energy, to NMe2⁺ (rearranged)": 5.76, "adiabatic electron affinity": 0.47}, "notes": ["NMe2⁺ has 1 stretched or broken C–H bond (1.97 Å) and 1 new N–H contact at a bonding distance (1.02 Å).", "In the search's def2-SVP, the lowest form with the neutral's bonds is a triplet 3.2 eV higher, which may not be a minimum."]}], "thresholds": [{"bond dissociation energy at 0 K": "HfCp(NMe2)2 → HfCp(NMe2) + NMe2", "eV": {"ωB97M-V": 3.87, "PBE0-D3(BJ)": 3.9, "r²SCAN-D4": 3.91, "B2GP-PLYP-D3(BJ)": 4.08}, "agreement": "They agree on its sign, and span 0.21 eV (5% of ωB97M-V's).", "of_which_eV": {"zero-point": -0.13, "spin–orbit": -0.03}}, {"dissociative ionisation": "e⁻ + HfCp(NMe2)2 → HfCp(NMe2)⁺ (rearranged) + NMe2 + 2 e⁻", "eV": {"ωB97M-V": 9.41, "PBE0-D3(BJ)": 9.23, "r²SCAN-D4": 9.24, "B2GP-PLYP-D3(BJ)": 9.44}, "agreement": "They agree on its sign, and span 0.21 eV (2% of ωB97M-V's).", "of_which_eV": {"zero-point": -0.07, "spin–orbit": 0.01}, "dissociation_energy_of_HfCp(NMe2)2⁺_into_these_in_ωB97M-V_eV": 4.2}, {"dissociative ionisation": "e⁻ + HfCp(NMe2)2 → HfCp(NMe2) + NMe2⁺ (rearranged) + 2 e⁻", "eV": {"ωB97M-V": 9.63, "PBE0-D3(BJ)": 9.78, "r²SCAN-D4": 9.9, "B2GP-PLYP-D3(BJ)": 9.81}, "agreement": "They agree on its sign, and span 0.27 eV (3% of ωB97M-V's).", "of_which_eV": {"zero-point": 0.02, "spin–orbit": -0.03}, "dissociation_energy_of_HfCp(NMe2)2⁺_into_these_in_ωB97M-V_eV": 4.41}, {"dissociative attachment": "e⁻ + HfCp(NMe2)2 → HfCp(NMe2)⁻ + NMe2", "eV": {"ωB97M-V": 3.6, "PBE0-D3(BJ)": 3.57, "r²SCAN-D4": 3.52, "B2GP-PLYP-D3(BJ)": 3.75}, "agreement": "They agree on its sign, and span 0.23 eV (6% of ωB97M-V's).", "of_which_eV": {"zero-point": -0.2, "spin–orbit": -0.02}, "dissociation_energy_of_HfCp(NMe2)2⁻_into_these_in_ωB97M-V_eV": 3.59}, {"dissociative attachment": "e⁻ + HfCp(NMe2)2 → HfCp(NMe2) + NMe2⁻", "eV": {"ωB97M-V": 3.41, "PBE0-D3(BJ)": 3.5, "r²SCAN-D4": 3.51, "B2GP-PLYP-D3(BJ)": 3.62}, "agreement": "They agree on its sign, and span 0.21 eV (6% of ωB97M-V's).", "of_which_eV": {"zero-point": -0.2, "spin–orbit": -0.03}, "dissociation_energy_of_HfCp(NMe2)2⁻_into_these_in_ωB97M-V_eV": 3.39}, {"ion pair": "e⁻ + HfCp(NMe2)2 → HfCp(NMe2)⁺ (rearranged) + NMe2⁻ + e⁻", "eV": {"ωB97M-V": 8.95, "PBE0-D3(BJ)": 8.84, "r²SCAN-D4": 8.84, "B2GP-PLYP-D3(BJ)": 8.98}, "agreement": "They agree on its sign, and span 0.14 eV (2% of ωB97M-V's).", "of_which_eV": {"zero-point": -0.15, "spin–orbit": 0.01}}]}], "notes": ["In ωB97M-V the lowest dissociative ionisation here is e⁻ + HfCp(NMe2)2 → HfCp(NMe2)⁺ (rearranged) + NMe2 + 2 e⁻, at 9.41 eV. It's the lowest in the other methods too.", "Of the thresholds given, the lowest whose ion keeps its own bonds is e⁻ + HfCp(NMe2)2 → Hf(NMe2)2⁺ + Cp + 2 e⁻, at 10.04 eV.", "In ωB97M-V the lowest dissociative attachment here is e⁻ + HfCp(NMe2)2 → Hf(NMe2)2 + Cp⁻, at 2.38 eV. It's the lowest in the other methods too."]}, "structures": [{"species": "HfCp(NMe2)2", "spin": "doublet", "⟨S²⟩_in_ωB97M-V": 0.75, "in_ωB97X-D3(BJ)": {"parts": [{"part": "Hf", "count": 1, "Hirshfeld_charge_e": 0.47, "Hirshfeld_spin": 0.81}, {"part": "Cp", "count": 1, "distances_Å": {"Hf–C": [2.46, 2.477, 2.485, 2.55, 2.555]}, "Hirshfeld_charge_e": -0.09, "Hirshfeld_spin": 0.14}, {"part": "NMe2", "count": 1, "distances_Å": {"Hf–N": 2.049}, "Hirshfeld_charge_e": -0.18, "Hirshfeld_spin": 0.02}, {"part": "NMe2", "count": 1, "distances_Å": {"Hf–N": 2.059}, "Hirshfeld_charge_e": -0.19, "Hirshfeld_spin": 0.03}], "angles_degrees": {"Cp–Hf–N": [116, 129], "N–Hf–N": [114]}, "zero_point_energy_eV": 6.754, "atoms_Å": "Hf 0.000 0.000 0.000; C -1.293 -2.064 0.773; C -2.222 -1.249 0.094; C -2.343 -0.020 0.804; C -1.498 -0.105 1.948; C -0.824 -1.355 1.913; H -0.960 -3.055 0.464; H -2.735 -1.496 -0.835; H -3.021 0.797 0.559; H -1.363 0.669 2.705; H -0.117 -1.728 2.654; C 0.171 -2.112 -2.452; N 0.553 -0.905 -1.753; C 1.581 -0.180 -2.487; H -0.213 -1.890 -3.467; H 1.029 -2.804 -2.573; H -0.618 -2.650 -1.907; H 1.239 0.091 -3.505; H 1.843 0.763 -1.978; H 2.512 -0.772 -2.595; C 2.718 1.470 0.546; N 1.273 1.494 0.622; C 0.777 2.685 1.283; H 3.185 1.528 1.550; H 3.117 2.314 -0.052; H 3.071 0.535 0.079; H -0.326 2.679 1.324; H 1.074 3.609 0.749; H 1.151 2.770 2.324"}}, {"species": "HfCp(NMe2)2⁺", "spin": "singlet", "spins_relaxed": ["singlet", "triplet"], "starts_relaxed": {"by the learned potential": 60, "by DFT": 5}, "in_ωB97X-D3(BJ)": {"parts": [{"part": "Hf", "count": 1, "Hirshfeld_charge_e": 0.81}, {"part": "Cp", "count": 1, "distances_Å": {"Hf–C": [2.439, 2.445, 2.46, 2.483, 2.504]}, "Hirshfeld_charge_e": 0.17}, {"part": "NMe2", "count": 1, "distances_Å": {"Hf–N": 1.978}, "Hirshfeld_charge_e": 0.05}, {"part": "NMe2", "count": 1, "distances_Å": {"Hf–N": 2.011}, "Hirshfeld_charge_e": -0.03}], "angles_degrees": {"Cp–Hf–N": [112, 122], "N–Hf–N": [111]}, "zero_point_energy_eV": 6.821, "atoms_Å": "Hf 0.000 0.000 0.000; C -0.829 -1.950 1.221; C -1.834 -1.686 0.254; C -2.388 -0.413 0.537; C -1.760 0.090 1.716; C -0.797 -0.858 2.139; H -0.212 -2.848 1.280; H -2.108 -2.332 -0.580; H -3.196 0.072 -0.015; H -1.996 1.033 2.213; H -0.149 -0.774 3.012; C 0.675 -2.507 -1.997; N 0.648 -1.157 -1.467; C 1.248 -0.160 -2.353; H 0.133 -2.570 -2.957; H 1.713 -2.841 -2.169; H 0.207 -3.200 -1.286; H 0.749 -0.133 -3.336; H 1.151 0.872 -1.924; H 2.332 -0.306 -2.501; C 2.939 0.843 0.495; N 1.529 0.984 0.859; C 1.378 1.828 2.044; H 3.518 0.437 1.342; H 3.376 1.819 0.222; H 3.064 0.155 -0.352; H 0.319 1.954 2.314; H 1.794 2.834 1.861; H 1.906 1.394 2.911"}}, {"species": "HfCp(NMe2)2⁻", "spin": "singlet", "spins_relaxed": ["singlet", "triplet"], "electronic_energies_of_other_low_spins_over_this_one_eV": {"triplet": {"ωB97M-V": 0.41, "PBE0-D3(BJ)": 0.28, "r²SCAN-D4": 0.26, "B2GP-PLYP-D3(BJ)": 0.54}}, "starts_relaxed": {"by the learned potential": 60, "by DFT": 4}, "in_ωB97X-D3(BJ)": {"parts": [{"part": "Hf", "count": 1, "Hirshfeld_charge_e": 0.27}, {"part": "Cp", "count": 1, "distances_Å": {"Hf–C": [2.392, 2.442, 2.443, 2.602, 2.604]}, "Hirshfeld_charge_e": -0.52}, {"part": "NMe2", "count": 1, "distances_Å": {"Hf–N": 2.092}, "Hirshfeld_charge_e": -0.36}, {"part": "NMe2", "count": 1, "distances_Å": {"Hf–N": 2.096}, "Hirshfeld_charge_e": -0.39}], "angles_degrees": {"Cp–Hf–N": [115, 130], "N–Hf–N": [115]}, "zero_point_energy_eV": 6.65, "atoms_Å": "Hf 0.000 0.000 0.000; C -1.368 -2.091 0.731; C -2.288 -1.234 0.112; C -2.307 0.018 0.804; C -1.413 -0.132 1.926; C -0.767 -1.415 1.837; H -1.077 -3.080 0.372; H -2.832 -1.445 -0.811; H -3.017 0.825 0.633; H -1.192 0.636 2.671; H -0.098 -1.863 2.568; C 0.049 -2.043 -2.548; N 0.508 -0.890 -1.824; C 1.598 -0.241 -2.520; H -0.305 -1.781 -3.571; H 0.850 -2.808 -2.677; H -0.788 -2.528 -2.025; H 1.303 0.095 -3.540; H 1.935 0.658 -1.977; H 2.483 -0.908 -2.638; C 2.728 1.577 0.635; N 1.292 1.533 0.613; C 0.695 2.727 1.157; H 3.135 1.699 1.664; H 3.137 2.420 0.028; H 3.148 0.638 0.236; H -0.407 2.670 1.090; H 0.996 3.647 0.606; H 0.965 2.888 2.227"}}], "notes_on_the_results": {"doubts": ["In ωB97M-V, HfCp(NMe2) is a mixture of spins (⟨S²⟩ is 0.33, against 0.00 for a pure singlet), and no energy is corrected for that.", "In the reference determinant of B2GP-PLYP-D3(BJ), HfCp(NMe2)⁻ is a mixture of spins (⟨S²⟩ is 0.97, against 0.75 for a pure doublet), which makes B2GP-PLYP-D3(BJ) less sure.", "HfCp(NMe2)2⁻ holds its electron so weakly that more diffuse functions might bind it markedly more."]}, "run_times": ["ωB97X-D3(BJ) relaxations of a neutral species, with its vibrations, and its single points in four functionals and with spin–orbit coupling, and its ions at that structure, its Hartree–Fock orbitals and its dipole in small fields, in PySCF, 2 runs (20 to 29 atoms): 1,691 to 2,848 s each on 16 vCPUs (Intel Xeon).", "search over the ions' shapes, conformers and spins, with the learned potential OrbMol-v2, 5 runs (9 to 29 atoms): 28 to 520 s each on 4 vCPUs (AMD EPYC).", "ωB97X-D3(BJ) relaxations of a cation, with its vibrations, and its single points in four functionals and with spin–orbit coupling, in PySCF, 2 runs (20 to 29 atoms): 1,704 to 3,062 s each on 16 vCPUs (AMD EPYC, Intel Xeon).", "ωB97X-D3(BJ) relaxations of an anion, with its vibrations, and its single points in four functionals and with spin–orbit coupling, in PySCF, 2 runs (20 to 29 atoms): 2,692 to 3,768 s each on 16 vCPUs (AMD EPYC).", "ωB97X-D3(BJ) relaxations of a neutral species, with its vibrations, and its single points in four functionals and with spin–orbit coupling, and its ions at that structure, its Hartree–Fock orbitals and its dipole in small fields, in PySCF (19 atoms): 1,070 s on 8 vCPUs (Intel Xeon).", "ωB97X-D3(BJ) relaxations of a cation, with its vibrations, and its single points in four functionals and with spin–orbit coupling, in PySCF (19 atoms): 1,799 s on 8 vCPUs (AMD EPYC).", "ωB97X-D3(BJ) relaxations of an anion, with its vibrations, and its single points in four functionals and with spin–orbit coupling, in PySCF (19 atoms): 2,357 s on 8 vCPUs (AMD EPYC).", "ωB97X-D3(BJ) relaxations of a neutral species, with its vibrations, and its single points in four functionals and with spin–orbit coupling, and its ions at that structure, its Hartree–Fock orbitals and its dipole in small fields, in PySCF, 2 runs (9 to 10 atoms): 333 to 519 s each on 4 vCPUs (AMD EPYC).", "ωB97X-D3(BJ) relaxations of a cation, with its vibrations, and its single points in four functionals and with spin–orbit coupling, in PySCF, 2 runs (9 to 10 atoms): 185 to 537 s each on 4 vCPUs (AMD EPYC, Intel Xeon).", "ωB97X-D3(BJ) relaxations of an anion, with its vibrations, and its single points in four functionals and with spin–orbit coupling, in PySCF, 2 runs (9 to 10 atoms): 236 to 441 s each on 4 vCPUs (AMD EPYC).", "search over shapes, conformers and spins, with the learned potential OrbMol-v2 (20 atoms): 165 s on 4 vCPUs (AMD EPYC)."]}